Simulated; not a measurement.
{"formula": "CaYGaGe", "space_group": "Amm2", "property": "electric field gradients and quadrupole couplings", "method": {"name": "r²SCAN", "program": "dft", "known_error": "In our tests on 74 crystals, none a known magnet or with a U, 83 quadrupole couplings lay typically 10% from the measured ones, but small ones can be far off, and in four salts with nearly degenerate d orbitals Fe's Mössbauer splittings were mostly 1.6 to 3 times too large."}, "notes": ["The gradients are for atoms at rest. Vzz is the tensor's principal value of largest size. A coupling is the size of eQVzz/h, for the isotope's tabulated quadrupole moment Q (Stone, IAEA, INDC(NDS)-0833, 2021).", "The gradients are those of the magnetic state, whose order, uneven filling of the orbitals or slight distortion can give a site a gradient or an asymmetry that the structure's symmetry forbids. Where it makes a site's atoms differ, the largest is given. An NQR line leaves out the hyperfine field of that order, which would split it."], "caution": "Some of these results are doubtful; see the notes after them.", "values": {"sites": {"Ca": {"Vzz_1e21_V_per_m2": -0.94, "asymmetry": 0.78, "isotope": "43Ca", "quadrupole_coupling_size_MHz": 0.932, "highest_NQR_line_MHz": 0.187}, "Y": {"Vzz_1e21_V_per_m2": -1.97, "asymmetry": 0.24}, "Ga": {"Vzz_1e21_V_per_m2": 5.96, "asymmetry": 0.71, "Vzz_axis": "along a", "isotope": "69Ga", "quadrupole_coupling_size_MHz": 24.7, "highest_NQR_line_MHz": 13.3}, "Ge": {"Vzz_1e21_V_per_m2": -5.52, "asymmetry": 0.12, "isotope": "73Ge", "quadrupole_coupling_size_MHz": 26.2, "highest_NQR_line_MHz": 4.36}}}, "structure": {"cell": {"a": 4.039, "b": 4.398, "c": 10.843}, "sites": [["Ca", "2a", 0, 0, 0], ["Y", "2b", 0.5, 0, 0.277], ["Ga", "2b", 0.5, 0, 0.5661], ["Ge", "2a", 0, 0, 0.7178]], "relaxed_in": "r²SCAN", "starting_structure": "a calculated one from the Alexandria database"}, "ground_state": {"method": "r²SCAN", "program": "dft", "energy_above_hull_meV_per_atom": 42, "magnetic_order": "ferromagnetic", "kind_of_order_is_decided_in_this_method": false}, "notes_on_the_results": {"notes": ["By Löwdin's projections, Ga's p orbital along the axis of Vzz holds 0.67 electrons, and the two across it 0.92 each on average. These counts move charge from anions to cations, so they compare only between sites with like neighbours, and to about 0.03 electron. In our tests such counts followed large changes of a gradient, but not always those of about 10%.", "At Ca, Y and Ge, a coarser mesh of k-points may change the gradient by up to a quarter, or by 0.04 × 10²¹ V/m² where it is small.", "The remaining notes are on the crystal's structure and ground state.", "The magnetic order is undecided, since the lowest states are too close to rank with confidence. DFT often gives a metal weak moments that the real one lacks, so this one's may not be real."]}, "run_times": {"this_property": ["r²SCAN single point with electric field gradients, 2 runs (4 atoms, spin-polarised): 86 s (4,000 k-points) and 2.9 min (10,752 k-points) on 16 vCPUs (AMD EPYC).", "r²SCAN single point (4 atoms, 2,160 k-points, spin-polarised): 53 s on 16 vCPUs (AMD EPYC).", "Together these used 84 vCPU-minutes."]}}